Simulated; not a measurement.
{"formula": "Mg2ZnAl9", "space_group": "P4/mmm", "property": "relaxed structure and formation energy", "method": {"name": "r²SCAN", "program": "dft", "known_error": "On alloys and other crystals with few anions or none in our tests, it missed measured formation enthalpies by 0.05 eV per atom and volumes by 1.5% on average. Its competing phases and elements may have used any of our builds. Put on one zero, their energies agreed within 0.13 meV per atom in nine of ten, but about one magnetic run in fifty ended in another state."}, "notes": ["A learned potential took the relaxation's first steps, and DFT finished it. No distortion of lower symmetry was looked for, except any that an order of spins or orbitals brings, so the crystal may be unstable against one.", "The hull is built from a list of measured and predicted phases of these elements, in the same method. Most of those were relaxed by a learned potential and then loosely by DFT, which in a few left the potential's cell as it was.", "The states at the Fermi level are averaged over about 0.1 eV.", "A label such as Al1 counts that element's sites, in the structure's order.", "The formation energy is relative to hcp Mg, hcp Zn and fcc Al.", "Our list of phases has no other structure of this formula, so none was compared."], "values": {"formation_energy_eV_per_atom": 0.028, "energy_above_hull_meV_per_atom": 53, "cohesive_energy_eV_per_atom": 3.07, "band_gap_eV": 0.0, "states_at_fermi_level_per_eV_per_atom": 0.36, "unenhanced_sommerfeld_coefficient_mJ_per_K2_per_mol_of_atoms": 0.86, "density_g_per_cm3": 2.95, "volume_Å3_per_atom": 16.76, "magnetic_order": "none", "dimensions_of_bonding": 3, "is_polar": false, "nearest_neighbours_Å": {"Al–Al": 2.82, "Zn–Al": 2.82, "Mg–Al": 2.87}, "neighbours": {"Mg": "12 Al (4 at 2.87, 4 at 2.89 and 4 at 2.91 Å) [cuboctahedron]", "Zn": "12 Al (8 at 2.82 and 4 at 2.87 Å) [cuboctahedron]", "Al1": "8 Al at 2.82 Å and 4 Zn at 2.87 Å [cuboctahedron]", "Al2": "8 Al (4 at 2.87 and 4 at 2.90 Å) and 4 Mg at 2.89 Å [cuboctahedron]", "Al3": "4 Mg at 2.87 Å and 8 Al at 2.90 Å [cuboctahedron]", "Al4": "2 Zn at 2.82 Å, 8 Al (2 at 2.82, 4 at 2.87 and 2 at 2.90 Å) and 2 Mg at 2.91 Å [cuboctahedron]"}, "lowest_mixture_of_other_formulas": [{"formula": "Al", "share_of_atoms": 0.5}, {"formula": "MgAl2", "space_group": "P6_3/mmc", "share_of_atoms": 0.375, "formation_energy_eV_per_atom": -0.012, "structure_is_from": "the Materials Project"}, {"formula": "MgZn2", "space_group": "P6_3/mmc", "share_of_atoms": 0.125, "formation_energy_eV_per_atom": -0.165, "structure_is_from": "the Materials Project"}], "energy_above_that_mixture_meV_per_atom": 53}, "structure": {"cell": {"a": 4.053, "c": 12.244}, "sites": [["Mg", "2g", 0, 0, 0.3311], ["Zn", "1a", 0, 0, 0], ["Al", "1c", 0.5, 0.5, 0], ["Al", "2e", 0, 0.5, 0.5], ["Al", "2h", 0.5, 0.5, 0.3301], ["Al", "4i", 0, 0.5, 0.1607]], "relaxed_in": "r²SCAN", "before_relaxation": {"source": "a calculated one from the Alexandria database", "space_group": "P4/mmm", "cell": {"a": 4.102, "c": 12.303}, "sites": [["Mg", "2g", 0, 0, 0.3309], ["Zn", "1a", 0, 0, 0], ["Al", "1c", 0.5, 0.5, 0], ["Al", "2e", 0, 0.5, 0.5], ["Al", "2h", 0.5, 0.5, 0.3281], ["Al", "4i", 0, 0.5, 0.1606]]}}, "notes_on_the_results": {"notes": ["No moments survive from a start with parallel spins."]}, "run_times": {"relaxation_and_ground_state": ["The learned potential PET-MAD, first guess at the structure, which DFT may not use (12 atoms): 10 s on 4 vCPUs (AMD EPYC).", "r²SCAN single point, 4 runs (12 atoms): from 7 s (144 k-points, light settings) to 14 s (50 k-points, spin-polarised) on 4 vCPUs, summing to 44 s.", "r²SCAN relaxation, 2 runs (12 atoms): 6 s (243 k-points, 4 steps) and 9 s (432 k-points, 6 steps) on 16 vCPUs (AMD EPYC).", "r²SCAN single point with band energies (12 atoms, 256 k-points, bands at 130 k-points): 7 s on 16 vCPUs (AMD EPYC).", "Together these used 9.5 vCPU-minutes."]}}